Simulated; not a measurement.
{"formula": "AgMo6Te6", "space_group": "C2/m", "property": "surface energy and work function", "of": {"face": "(0 0 1)", "termination": "half a plane of Ag, with Te at 0.81 Å beneath it as cut"}, "method": {"name": "r²SCAN+rVV10 on a slab", "program": "dft", "known_error": "In our r²SCAN tests, work functions were 0.2 eV too low on average and up to 0.7 (37 faces of 16 crystals), and five elements' mean surface energies within 21% of measurement; compounds' are untested."}, "notes": ["The surface stress is rough: in our test on one face of a metal, it went from 0.8 to 1.9 N/m with the mesh and the thickness.", "Layers, chains or molecules can stay where the learned potential left them, with forces under the limit, so the outer atoms' moves are unsure.", "The cut leaves half of one plane on each side, and a face that ends in a whole plane can have very different values.", "The cut breaks 7.4 Ag–Te (2.88 to 3.08 Å) and 2.5 Ag–Mo (3.21 Å) bonds per nm², for the two new faces together.", "The slab is bare and stoichiometric. A learned potential (PET-OMat) chose its cut and starting positions, from which r²SCAN+rVV10 relaxed it. A reconstruction may have been missed, and no other thickness was tried.", "The values leave out spin–orbit coupling."], "values": {"surface_energy_J_per_m2": 0.38, "work_function_eV": 4.46, "tensile_surface_stress_averaged_over_directions_N_per_m": -0.1, "outer_atoms_move_out_from_slab_middle_A": {"Ag": -0.47}}, "structure": {"cell": {"a": 17.676, "b": 4.57, "c": 9.269, "beta": 119.44}, "sites": [["Ag", "2a", 0, 0, 0], ["Mo", "4i", 0.1532, 0, 0.3784], ["Mo", "4i", 0.2841, 0, 0.6861], ["Mo", "4i", 0.3143, 0, 0.4341], ["Te", "4i", 0.1148, 0, 0.6389], ["Te", "4i", 0.1822, 0, 0.1006], ["Te", "4i", 0.46, 0, 0.7498]], "relaxed_in": "r²SCAN+rVV10", "starting_structure": "a measured one from the Crystallography Open Database", "slab": {"atoms": 52, "thickness_A": 16.1, "surface_cell": {"a": 9.14, "b": 9.13, "gamma": 104.5}}}, "ground_state": {"method": "r²SCAN+rVV10", "program": "dft", "energy_above_hull_meV_per_atom": 0, "magnetic_order": "none"}, "notes_on_the_results": {"notes": ["Another cut of this face gives 0.4 J/m², as the mean of its two sides."]}, "run_times": {"this_property": ["The learned potential PET-OMat, first guess at the structure, which DFT may not use (13 atoms): 10 s on 4 vCPUs (AMD EPYC).", "The learned potential PET-OMat, screening and relaxations of candidate slabs, 3 runs (at most 112 atoms): from 60 s (1 face) to 4.7 min (17 faces) on 16 vCPUs (AMD EPYC), summing to 7.3 min.", "r²SCAN+rVV10 relaxation in a fixed cell, 4 runs (cell with vacuum): from 70 s (26 atoms, 32 k-points, 5 steps) to 2.1 min (39 atoms, 24 k-points, 6 steps) on 16 vCPUs (AMD EPYC), summing to 6.4 min.", "r²SCAN+rVV10 single point, 8 runs: from 49 s (26 atoms, 72 k-points, cell with vacuum) to 2.1 min (52 atoms, 36 k-points, cell with vacuum) on 16 vCPUs (AMD EPYC), summing to 10 min.", "Together these used 6.5 vCPU-hours.", "These runs were for 4 cuts of its faces together."]}}